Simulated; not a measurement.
{"property": "adsorption energy", "adsorbate": "Sn(NMe2)4", "adsorbate_name": "tetrakis(dimethylamido)tin", "adsorbate_formula": "C8H24N4Sn", "surface": "bare Ru(0001)", "series": ["Adsorption of the compounds M(NMe2)4 on bare Ru(0001), changing the central atom M", "Adsorption of Sn(NMe2)4 on the close-packed faces of bare metals, changing the metal", "Adsorption of Sn(NMe2)4 on the metals, nitrides and oxides that meet in selective deposition, changing the surface", "Adsorption of Sn(NMe2)4 on Ru(0001), changing how the surface is ended"], "definition": "The energy of the slab with one adsorbate, less those of the relaxed clean slab and the free adsorbate, so that a negative one means binding. It has no zero-point, thermal or spin–orbit term.", "method": "Plane-wave PAW DFT, with a dipole correction and Gaussian smearing of 0.2 eV, extrapolated to none. r²SCAN+rVV10 relaxed the slabs at a cutoff of 570 eV with a shifted 2×2 mesh, and their energies are single points with a shifted 3×3 mesh. rev-vdW-DF2 and vdW-DF2 each relaxed the lowest structure and its references again, with no search of its own (so a looser form may be lower in it) and with the slab scaled to its own lattice, at 510 eV (570 for vdW-DF2). The free adsorbate is in a box, at Γ with 0.01 eV of smearing, relaxed from a conformer that the learned potential OrbMol chose. The DFT code's cutoffs are the middle of a smooth edge, and its single points have its search for lower electronic states. The slab's runs have no spin.", "slab": "The slab was cut from the bulk crystal, with 4 atomic layers. The lowest 2 are held at the bulk's places. Its cell has 64 Ru, and one adsorbate on one side, which is 0.99 per nm².", "search": "The learned potential PET-MAD with D3 and another learned potential proposed poses from 240 starts and 48 further moves. DFT took a few steps in 10 trials, and went on to relax 4. The search was for the whole molecule, and didn't look for its reactions, whose products may lie much lower. Starts were put in contact, so a barrier may lie between the gas and a structure here.", "known_errors": "Against 16 measured energies of NH₃ and small organic molecules on Cu, Ag, Au and Pt, r²SCAN+rVV10 failed our check. It missed them by 0.22 eV on average (31% of their mean), always binding too strongly, and changes between like cases by 0.22 eV (42%). The other methods' errors in the energies were 11% in rev-vdW-DF2, 34% in vdW-DF2 and 55% in RPBE (4 cases). None of those adsorbates had Sn. Against the RPA on its own structures, on Cu, Ru, Mo and TiN, r²SCAN+rVV10 bound molecules more strongly by 0.42 eV on average (44%, in 38 cases), and atoms and radicals by 0.45 eV (12%, in 17). rev-vdW-DF2 did so by 21% and 13%. In 70 random cases, two searches that were at least as thorough as this one differed by over 0.05 eV in five (by up to 1.2 eV, or about 50%), and in a sixth only one of them found a minimum with the molecule whole. So a lower structure is missed in a few per cent or more. In 25 cases, 1.3 to 2 times the area moved the energy by 0.02 eV on average (1%), and 0.19 at most. On ten metallic faces two more held layers moved CO's and O's energies by 0.06 eV on average (2%), and by 0.13 at most.", "doubts": ["Some of these results are doubtful; see the notes after them."], "adsorption_energy_eV": {"r²SCAN+rVV10": -4.41, "rev-vdW-DF2": -3.92, "vdW-DF2": null}, "why_null": {"vdW-DF2": "It didn't keep this form in that functional. It is split into C6H18N3Sn (bonded to the surface's Ru) and C2H6N (bonded to the surface's Ru). Within the adsorbate 1 Sn–N bond opened."}, "agreement": "The 2 functionals agree on the sign. They span 0.49 eV, or 11% of r²SCAN+rVV10's value.", "lower_product_from_another_start": {"about": "So in r²SCAN+rVV10 the whole adsorbate is at best metastable. The barrier to this wasn't calculated and may be high, and other products may lie lower.", "binding": "It is split into C6H18N3Sn (bonded to the surface's Ru) and C2H6N (bonded to the surface's Ru). Within the adsorbate 1 Sn–N bond opened.", "energy_from_the_same_zero_eV": {"r²SCAN+rVV10": -5.52, "rev-vdW-DF2": -4.94, "vdW-DF2": -3.54}}, "in_r²SCAN+rVV10": {"geometry": {"about": "A bond here is a distance within 0.4 Å of the sum of two covalent radii, or 0.3 Å with H.", "binding": "Its Sn is bonded to 2 Ru of the surface; 2 of its N are each bonded to 1 Ru of the surface.", "bonds_to_the_surface": {"adsorbate Sn (which had bonds to 4 N) to surface Ru": {"ang": [2.78, 2.78], "bond_index_ICOBI": [0.32, 0.32]}, "adsorbate N (which had bonds to 2 C and 1 Sn) to surface Ru": {"ang": [2.13, 2.13], "bond_index_ICOBI": [0.46, 0.46]}}, "height_of_its_lowest_N_over_the_outermost_Ru_ang": 2.18, "its_most_changed_bonds_free_and_adsorbed_ang": {"Sn–N": [[2.033, 2.478], [2.033, 2.459], [2.033, 2.074], [2.033, 2.074]], "C–H": [[1.098, 1.127], [1.098, 1.119], [1.098, 1.118], [1.098, 1.113]]}, "largest_move_in_the_slab_but_for_H_ang": {"Ru": 0.08}, "shortest_distance_to_its_periodic_images_ang": 3.0}, "parts_of_the_energy_eV": {"straining_the_slab": 0.12, "straining_the_adsorbate": 2.87, "between_its_periodic_images_without_the_slab": -0.08, "joining_the_two_in_those_shapes": -7.32}, "rVV10's_term_within_the_whole_eV": -1.45, "bader_charges_e": {"net_on_the_adsorbate's_atoms": -0.38, "at_its_closest_bonds_before_and_after": {"adsorbate Sn (which had bonds to 4 N)": [2.14, 1.59], "adsorbate N (which had bonds to 2 C and 1 Sn)": [-1.23, -1.11], "surface Ru": [-0.06, -0.14]}}, "dipole_of_the_free_adsorbate_debye": 0.0, "work_function_clean_and_covered_eV": [5.15, 3.99], "d_band_centre_of_the_clean_site_from_the_fermi_level_eV": {"Ru": -1.59}, "structure": {"about": "In Å, from the slab's nearest atom, with z along the outward normal.", "cell_ang": [[10.788, 0.0, 0.0], [-5.394, 9.343, 0.0], [0.0, 0.0, 30.0]], "adsorbate": ["Sn -2.01 -1.18 2.35", "C -3.24 1.47 3.43", "N -2.73 0.16 3.76", "C -3.35 -0.35 4.96", "H -4.34 1.50 3.35", "H -2.85 1.82 2.47", "H -2.96 2.20 4.20", "H -3.16 -1.42 5.08", "H -4.44 -0.19 4.97", "H -2.95 0.16 5.85", "C -4.12 -3.76 2.70", "N -4.12 -2.42 2.14", "C -5.26 -1.70 2.66", "H -4.08 -3.73 3.80", "H -3.25 -4.33 2.35", "H -5.03 -4.32 2.41", "H -6.23 -2.11 2.26", "H -5.32 -1.78 3.76", "H -5.22 -0.63 2.40", "C -0.57 -1.94 4.93", "N -1.24 -2.49 3.76", "C -0.74 -3.80 3.45", "H 0.51 -2.10 4.90", "H -0.76 -0.87 5.03", "H -0.94 -2.43 5.85", "H 0.36 -3.83 3.34", "H -1.16 -4.18 2.51", "H -1.00 -4.52 4.25", "C 0.14 1.42 2.65", "N 0.12 0.07 2.12", "C 1.29 -0.63 2.59", "H 0.18 1.42 3.75", "H -0.75 1.98 2.35", "H 1.04 1.99 2.30", "H 1.43 -0.52 3.67", "H 2.24 -0.22 2.13", "H 1.24 -1.70 2.35"], "nearest_atoms_of_the_slab": ["Ru 0.00 0.00 0.00", "Ru -4.07 -2.37 0.01", "Ru 2.70 -0.02 -0.07", "Ru -6.77 -2.37 -0.07", "Ru 1.36 2.34 -0.07", "Ru -2.70 -4.70 -0.07", "Ru 1.33 -2.39 -0.08", "Ru -1.38 2.33 -0.08", "Ru -5.43 -4.70 -0.07", "Ru -5.40 0.00 -0.07", "Ru -1.35 -2.36 -0.08", "Ru -2.72 -0.02 -0.07", "Ru -4.07 2.32 -0.06", "Ru -0.02 -4.70 -0.06", "Ru -2.72 4.65 -0.06", "Ru 4.04 2.32 -0.06"]}}, "as_the_other_functionals_relaxed_it": {"rev-vdW-DF2": {"lattice_longer_by_percent": 0.5, "bond_from_its_Sn_to_Ru_ang": 2.8}}, "orbital_levels_from_the_vacuum_eV": {"about": "An empty level within 1.2 eV of the vacuum is left out.", "r²SCAN+rVV10": {"free_adsorbate": {"highest_filled": -4.72}}}, "notes_on_the_results": {"doubts": ["It counts as whole, but has 2 Sn–N bonds stretched by over 18%, and so has gone part of the way to a reaction."]}, "runs_below": "They are those on the slab with its adsorbate, and any that ran out of memory. The references' had like inputs, and are left out with their warnings. The first steps were stopped after six on purpose, which the DFT code can call a failure.", "run_times": ["run in the DFT code that needed more memory: 44 s on 8 vCPUs (AMD EPYC).", "relaxations with a learned potential, and not DFT (101 atoms): 30 s on one shared H100.", "search for poses with the learned potential PET-MAD-S 1.6.0 and D3 (101 atoms): 1,862 s on 16 vCPUs (AMD EPYC).", "r²SCAN+rVV10 first steps from several poses in the DFT code, 3 runs (101 atoms): 743 to 1,448 s each on 8 vCPUs (AMD EPYC).", "r²SCAN+rVV10 relaxation, 4 runs (101 atoms): 206 to 1,654 s each on 8 vCPUs (AMD EPYC).", "r²SCAN+rVV10 single point, 2 runs (101 atoms): 353 to 909 s each on 8 vCPUs (AMD EPYC).", "rev-vdW-DF2 relaxation, 2 runs (101 atoms): 398 to 514 s each on 8 vCPUs (AMD EPYC).", "rev-vdW-DF2 single point, 2 runs (101 atoms): 160 to 161 s each on 8 vCPUs (Intel Xeon).", "vdW-DF2 relaxation, 2 runs (101 atoms): 284 to 921 s each on 8 vCPUs (AMD EPYC).", "vdW-DF2 single point, 2 runs (101 atoms): 53 to 91 s each on 16 vCPUs (AMD EPYC)."]}